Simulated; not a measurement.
{"material": "amorphous SiO₂/largely crystalline HfO₂ with an oxide layer of 50% Li and 50% Sc", "family": "dipole layers between amorphous silica and largely crystalline hafnia", "design": {"dopant": "Sc", "codopant": "Li", "share": 50}, "added_cations_1e14_per_cm2": {"Li": 3.63, "Sc": 3.63}, "method": "Learned potentials made this structure. NEP89 quenched the two films, and PET-MAD relaxed them, and then, with every mass set to 25 u, melted the middle of the stack at 5000 K, held it at 3200 K for 4.5 ps, cooled it to 1400 K in 9 ps and then to 100 K, and relaxed it. r²SCAN at 500 eV (PAW, Γ point, dipole correction) then relaxed it for up to 12 steps, towards 0.12 eV/Å. Atoms tagged 0 stayed where the potentials put them, and those tagged 2 moved as one body. The undoped stacks' and crystalline oxides' values were calculated beforehand in the DFT code, with the same PAW files. A threshold shift is the vacuum step of a blank, which is the same stack with a layer of HfO₂, less this stack's.", "check_against_measurements": "This method missed its check: for six elements, differences between mean shifts were 0.32 V off, where 0.25 was allowed and predicting no change gives 0.44. That supports a large change's direction, and not its size. The other quantities are unchecked. No measured shift was compared for Li. Measured with Sc alone, in other stacks: −0.05 V for a whole film of its oxide, with fixed charge taken out (Adachi et al., ECS Transactions 11(4), 157, 2007).", "limits": "There is no silicon channel, gate metal or fixed charge, and the layer was put at the interface by hand. The potentials have no explicit long-range electrostatics. PET-MAD's energies favour large dipoles more than r²SCAN's do, so it probably exaggerates differences between layers. The slab's free faces can set its gap. The melt's height is fixed by an assumed volume for each oxide, which the added thickness mostly repeats.", "note": "This is one small glass. Its step scatters from glass to glass by 0.6 to 1.2 V, depending on the layer, so only the mean of many is a prediction. A state's shares are as the DFT code divides it among the atoms, and another division would give other shares.", "zero_of_the_shifts": "The blank only adds HfO₂ to HfO₂, which should shift nothing, yet its vacuum step lies 0.26 ± 0.05 V from that of the stack with no layer, for an unknown cause. So the zero of these shifts is unsure by about that much, and those from the blank were mostly more negative than the measured ones.", "threshold_shift_of_all_cells_V": {"mean": -0.654, "standard_error": 0.082, "cells": 128, "mean_from_the_stack_with_no_layer": -0.389}, "r2SCAN": {"vacuum_step_hafnia_less_silica_eV": -1.795, "slab_gap_eV": 4.214, "highest_filled_state_shares": {"O": 0.94, "Si": 0.02, "Hf": 0.02, "Li": 0.01, "Sc": 0.01}, "lowest_empty_state_shares": {"O": 0.38, "Si": 0.0, "Hf": 0.62, "Li": 0.0, "Sc": 0.0}, "threshold_shift_V": 0.169, "largest_force_left_eV_per_angstrom": 0.105, "dopants": {"Li": {"effective_coordination_number": 3.95, "oxygen_bond_angstrom": 2.001, "share_of_its_oxygens_on_Si": 0.62, "share_of_its_oxygens_on_Hf": 0.62}, "Sc": {"effective_coordination_number": 4.69, "oxygen_bond_angstrom": 2.07, "share_of_its_oxygens_on_Si": 0.58, "share_of_its_oxygens_on_Hf": 0.58}}, "Si_O_Si_bridges": 40, "oxygens_on_one_Si": 16, "O_O_bonds": 0}, "structure_from_the_learned_potentials": {"cell_angstrom": [10.5, 10.5, 28.0], "elements": "O Si O O O O O O O O O O O Si Si Si O O Si Si O O O O Si Si O Si Si O Si O Si O O O O Si O Si Si O O O Si O O O O O Si O O O O O O O Si O Si O Si O O Si Si Si Si O O O O Hf O O O Hf O O O Hf O O Hf O O Hf Hf O O Hf O O O O Hf O O O O Hf Hf O Hf O Hf Hf O Hf O O O Hf O O Hf O O Hf O O O Hf Hf O Hf O O O O Hf Hf O O Hf O O O O O Hf O O O Li O Sc O Sc Li Sc Li O O O Li Sc O O", "tags": "1001100011101111001100100000111001101100011111010110100111100001110011001211212221112211222111111221212222212112122211212211211122122112211122211111111111111111", "positions_angstrom": [[6.931, 8.98, 12.461], [8.002, 7.991, 6.057], [7.133, 3.147, 7.428], [7.931, 6.563, 9.509], [1.007, 6.588, 10.552], [8.863, 3.274, 5.52], [6.727, 7.056, 5.67], [1.797, 2.548, 8.507], [8.685, 10.015, 14.282], [4.412, 4.142, 12.52], [2.961, 8.137, 9.728], [3.029, 1.208, 6.593], [0.789, 6.216, 13.924], [5.721, 10.018, 12.148], [7.662, 1.539, 11.244], [4.818, 3.991, 14.077], [7.755, 9.486, 5.395], [6.931, 1.698, 5.171], [4.758, 5.555, 11.74], [3.718, 9.769, 14.616], [6.109, 5.636, 7.803], [7.339, 0.576, 7.531], [0.049, 2.855, 10.446], [2.779, 5.827, 8.408], [5.842, 5.8, 6.216], [6.678, 1.872, 8.298], [9.803, 2.257, 7.976], [6.895, 0.259, 5.972], [4.392, 8.836, 9.479], [5.163, 6.586, 12.923], [0.358, 4.666, 14.078], [10.271, 7.116, 8.188], [10.006, 3.238, 6.657], [2.4, 0.03, 14.123], [8.467, 2.671, 12.063], [5.298, 10.439, 5.975], [5.869, 5.402, 10.543], [10.112, 2.755, 12.005], [10.113, 4.796, 7.103], [2.876, 5.554, 6.809], [8.895, 7.682, 8.846], [7.15, 2.061, 9.805], [8.73, 0.344, 11.058], [4.888, 9.676, 10.798], [7.919, 8.668, 13.708], [7.065, 8.107, 15.036], [8.03, 8.326, 7.641], [3.395, 5.9, 10.979], [1.516, 6.285, 6.224], [0.3, 9.353, 11.99], [10.041, 9.991, 10.677], [4.183, 9.732, 8.14], [6.36, 1.002, 12.019], [0.881, 2.665, 6.008], [4.234, 6.1, 6.085], [9.414, 8.651, 10.01], [7.273, 1.916, 15.162], [4.837, 10.055, 13.485], [2.461, 6.582, 9.855], [3.01, 3.944, 6.615], [10.464, 6.344, 6.764], [6.355, 4.455, 5.4], [4.367, 0.51, 7.178], [8.959, 7.528, 13.258], [0.418, 0.401, 9.633], [6.336, 6.301, 9.273], [2.219, 2.569, 6.927], [7.271, 3.165, 5.815], [0.404, 1.979, 9.154], [5.527, 7.706, 9.255], [9.401, 7.14, 5.758], [5.075, 1.674, 8.081], [1.829, 9.748, 17.836], [9.207, 10.079, 22.401], [6.746, 10.349, 17.294], [2.237, 7.286, 17.078], [5.706, 8.616, 21.008], [9.212, 6.177, 18.649], [2.206, 0.839, 20.821], [2.207, 3.364, 21.01], [7.457, 0.873, 22.777], [7.468, 8.457, 17.107], [4.207, 2.65, 14.751], [9.153, 9.688, 17.24], [7.456, 7.497, 21.298], [3.955, 6.123, 22.769], [5.427, 2.469, 17.146], [3.775, 3.533, 16.739], [2.207, 10.081, 22.403], [3.958, 8.931, 22.829], [9.205, 0.833, 20.818], [5.65, 1.091, 18.57], [7.379, 2.006, 19.225], [10.121, 4.547, 17.993], [3.685, 8.145, 14.967], [1.988, 4.485, 17.321], [7.657, 3.826, 15.587], [3.957, 0.873, 22.773], [2.207, 8.614, 21.01], [4.141, 10.192, 18.733], [5.707, 6.09, 20.816], [2.369, 6.02, 18.604], [3.956, 2.248, 21.302], [9.206, 3.359, 21.013], [5.707, 4.832, 22.398], [7.454, 3.683, 22.828], [3.955, 7.5, 21.3], [0.57, 3.104, 16.567], [7.456, 8.931, 22.824], [3.729, 8.726, 17.423], [3.891, 2.158, 19.2], [0.458, 3.68, 22.828], [6.782, 5.203, 16.761], [5.708, 10.082, 22.401], [9.208, 8.61, 21.01], [0.454, 6.121, 22.778], [9.006, 3.081, 18.88], [7.462, 7.417, 18.97], [9.21, 6.083, 20.817], [2.3, 0.97, 18.691], [2.201, 6.088, 20.819], [3.957, 3.682, 22.827], [0.444, 2.143, 19.029], [8.63, 0.713, 15.986], [0.456, 7.494, 21.303], [1.428, 3.672, 14.796], [5.96, 5.86, 18.502], [4.23, 10.277, 16.069], [0.457, 8.93, 22.829], [7.456, 6.124, 22.769], [4.24, 4.906, 18.262], [2.206, 4.832, 22.401], [7.455, 2.246, 21.303], [0.491, 7.096, 19.097], [2.316, 2.04, 16.93], [0.457, 2.245, 21.302], [5.706, 3.365, 21.007], [3.885, 7.344, 19.137], [4.213, 5.067, 15.228], [9.166, 7.17, 16.901], [5.709, 0.839, 20.821], [9.207, 4.831, 22.401], [0.454, 0.871, 22.773], [8.925, 2.58, 16.966], [0.373, 1.604, 12.804], [5.454, 1.324, 15.498], [0.001, 1.259, 15.562], [0.433, 10.359, 13.949], [6.412, 4.313, 14.156], [5.281, 6.843, 14.867], [1.972, 7.276, 15.076], [0.377, 8.564, 17.103], [2.387, 2.022, 14.048], [10.441, 4.243, 12.586], [9.581, 4.442, 15.133], [5.52, 7.544, 17.117], [9.828, 7.124, 14.949], [0.144, 7.259, 12.157], [0.548, 8.668, 15.185], [7.727, 4.736, 19.089]]}, "structure_after_r2SCAN": {"cell_angstrom": [10.5, 10.5, 28.0], "elements": "O Si O O O O O O O O O O O Si Si Si O O Si Si O O O O Si Si O Si Si O Si O Si O O O O Si O Si Si O O O Si O O O O O Si O O O O O O O Si O Si O Si O O Si Si Si Si O O O O Hf O O O Hf O O O Hf O O Hf O O Hf Hf O O Hf O O O O Hf O O O O Hf Hf O Hf O Hf Hf O Hf O O O Hf O O Hf O O Hf O O O Hf Hf O Hf O O O O Hf Hf O O Hf O O O O O Hf O O O Li O Sc O Sc Li Sc Li O O O Li Sc O O", "tags": "1001100011101111001100100000111001101100011111010110100111100001110011001211212221112211222111111221212222212112122211212211211122122112211122211111111111111111", "positions_angstrom": [[6.893, 9.001, 12.3], [8.002, 7.991, 6.057], [7.133, 3.147, 7.428], [7.919, 6.58, 9.514], [0.962, 6.599, 10.486], [8.863, 3.274, 5.52], [6.727, 7.056, 5.67], [1.797, 2.548, 8.507], [8.635, 10.05, 14.113], [4.306, 4.176, 12.392], [2.895, 8.182, 9.671], [3.029, 1.208, 6.593], [0.774, 6.292, 13.8], [5.701, 10.07, 12.062], [7.675, 1.582, 11.222], [4.724, 4.021, 13.937], [7.755, 9.486, 5.395], [6.931, 1.698, 5.171], [4.723, 5.593, 11.666], [3.687, 9.839, 14.485], [6.109, 5.636, 7.803], [7.339, 0.576, 7.531], [0.019, 2.888, 10.383], [2.779, 5.827, 8.408], [5.842, 5.8, 6.216], [6.678, 1.872, 8.298], [9.803, 2.257, 7.976], [6.895, 0.259, 5.972], [4.353, 8.841, 9.469], [5.157, 6.612, 12.843], [0.336, 4.746, 13.945], [10.271, 7.116, 8.188], [10.006, 3.238, 6.657], [2.384, 0.079, 13.937], [8.468, 2.715, 12.048], [5.298, 10.439, 5.975], [5.837, 5.386, 10.491], [10.108, 2.827, 11.936], [10.113, 4.796, 7.103], [2.876, 5.554, 6.809], [8.895, 7.682, 8.846], [7.169, 2.101, 9.786], [8.747, 0.393, 11.024], [4.811, 9.734, 10.758], [7.875, 8.698, 13.55], [7.009, 8.155, 14.868], [8.03, 8.326, 7.641], [3.364, 6.014, 10.958], [1.516, 6.285, 6.224], [0.31, 9.4, 11.928], [10.038, 10.023, 10.628], [4.183, 9.732, 8.14], [6.359, 1.043, 11.962], [0.881, 2.665, 6.008], [4.234, 6.1, 6.085], [9.404, 8.67, 9.998], [7.22, 1.98, 14.931], [4.87, 10.126, 13.429], [2.421, 6.623, 9.813], [3.01, 3.944, 6.615], [10.464, 6.344, 6.764], [6.355, 4.455, 5.4], [4.367, 0.51, 7.178], [8.907, 7.548, 13.124], [0.432, 0.41, 9.592], [6.326, 6.318, 9.261], [2.219, 2.569, 6.927], [7.271, 3.165, 5.815], [0.405, 1.986, 9.132], [5.496, 7.713, 9.275], [9.401, 7.14, 5.758], [5.075, 1.674, 8.081], [1.761, 9.784, 17.646], [9.124, 10.144, 22.161], [6.707, 10.443, 17.047], [2.162, 7.318, 16.863], [5.624, 8.68, 20.768], [9.139, 6.238, 18.417], [2.124, 0.903, 20.581], [2.125, 3.429, 20.77], [7.374, 0.937, 22.537], [7.409, 8.524, 16.912], [4.119, 2.676, 14.593], [9.085, 9.745, 17.06], [7.373, 7.562, 21.058], [3.872, 6.188, 22.529], [5.415, 2.555, 16.928], [3.702, 3.553, 16.584], [2.124, 10.146, 22.163], [3.875, 8.996, 22.589], [9.122, 0.898, 20.578], [5.587, 1.153, 18.322], [7.296, 2.066, 18.996], [10.038, 4.615, 17.783], [3.65, 8.219, 14.839], [1.915, 4.49, 17.191], [7.601, 3.887, 15.37], [3.874, 0.938, 22.533], [2.124, 8.678, 20.77], [4.066, 10.266, 18.54], [5.625, 6.154, 20.576], [2.298, 6.072, 18.384], [3.874, 2.313, 21.062], [9.124, 3.424, 20.773], [5.624, 4.897, 22.158], [7.371, 3.748, 22.588], [3.872, 7.564, 21.06], [0.508, 3.125, 16.396], [7.373, 8.996, 22.585], [3.643, 8.779, 17.236], [3.817, 2.249, 18.939], [0.375, 3.745, 22.588], [6.707, 5.322, 16.503], [5.625, 10.147, 22.161], [9.126, 8.675, 20.77], [0.371, 6.186, 22.538], [8.914, 3.148, 18.646], [7.393, 7.488, 18.762], [9.127, 6.147, 20.577], [2.24, 1.013, 18.466], [2.118, 6.152, 20.579], [3.874, 3.747, 22.588], [0.364, 2.208, 18.788], [8.535, 0.768, 15.797], [0.373, 7.558, 21.063], [1.389, 3.737, 14.655], [5.892, 5.932, 18.274], [4.157, 10.369, 15.941], [0.374, 8.995, 22.589], [7.373, 6.189, 22.529], [4.174, 4.997, 18.043], [2.124, 4.896, 22.161], [7.373, 2.31, 21.063], [0.406, 7.173, 18.87], [2.25, 2.058, 16.718], [0.374, 2.31, 21.062], [5.624, 3.43, 20.767], [3.796, 7.418, 18.923], [4.137, 5.095, 15.088], [9.096, 7.237, 16.683], [5.626, 0.904, 20.581], [9.124, 4.895, 22.162], [0.372, 0.935, 22.533], [8.828, 2.651, 16.746], [0.41, 1.706, 12.732], [5.413, 1.38, 15.261], [-0.069, 1.288, 15.431], [0.412, 10.423, 13.836], [6.316, 4.335, 13.981], [5.248, 6.86, 14.775], [1.937, 7.361, 14.9], [0.302, 8.62, 16.92], [2.324, 2.084, 13.75], [10.435, 4.334, 12.45], [9.523, 4.525, 14.946], [5.455, 7.626, 16.938], [9.779, 7.16, 14.799], [0.116, 7.33, 12.061], [0.504, 8.717, 15.004], [7.639, 4.801, 18.854]]}, "run_times": ["melt and quench of 2 cells with the learned potential PET-MAD, 64 runs (160 atoms): 2,253 to 5,041 s each on 4 vCPUs (AMD EPYC, Intel Xeon).", "r²SCAN relaxation, 128 runs (160 atoms): 98 to 742 s each on 16 vCPUs (AMD EPYC, Intel Xeon).", "HSE06 single point, 4 runs (160 atoms): 437 to 565 s each on 16 vCPUs (AMD EPYC)."]}